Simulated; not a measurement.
{"formula": "ThFe5", "space_group": "P6/mmm", "property": "magnetic ground state among collinear orders", "method": {"name": "r²SCAN", "program": "dft", "known_error": "On metals of V to Ni other than oxides and halides in our tests, it told rightly whether a magnet has a net moment or is an antiferromagnet in 82 of 96, made strong magnets' net moments 14% too large on average, and gave moments to 13 of 22 that have no magnetic order. Its competing phases and elements may have used one too. Put on one zero, their energies agreed within 0.13 meV per atom in nine of ten, but about one magnetic run in fifty ended in another state."}, "notes": ["The moments are spins alone, and a site's is that within a sphere whose radius is about 0.4 of its atom's shortest bond.", "A label such as Fe1 counts that element's sites, in the structure's order.", "The values with spin–orbit coupling rest on a further run, with no atom moved and the spins started along c. All the others leave it out.", "Moments that are too large can reverse the polarisation's sign, as they do in iron.", "r²SCAN puts the magnetic metals Cr, Fe and Co too low in energy beside many of their compounds, so one that has been made can seem unstable, most of all where that element is among its competing phases.", "In our tests r²SCAN made most magnetic metals' net moments too large, a few by over half. A weak moment can be several times too large, and even a large one may not be real."], "caution": "Some of these results are doubtful; see the notes after them.", "values": {"magnetic_order": "ferromagnetic", "kind_of_order_is_decided_in_this_method": true, "net_moment_μB_per_formula_unit": 11.58, "magnetisation_T": 1.47, "site_moments_μB": {"Th": -0.4, "Fe1": 2.6, "Fe2": 2.69}, "spin_polarisation_at_fermi_level_percent": -59, "with_spin_orbit": {"sizes_of_spin_moments_μB": {"Th": 0.39, "Fe": 2.65}, "net_spin_moment_μB_per_formula_unit": 11.58}, "without_it_on_the_same_k_points": {"sizes_of_spin_moments_μB": {"Th": 0.41, "Fe": 2.65}, "net_spin_moment_μB_per_formula_unit": 11.5}, "list_of_orders": [{"order": "parallel spins", "energy_meV_per_magnetic_atom": 0}, {"order": "spins opposed in half of the Fe1–Fe2 pairs at 2.51 Å, none of the Fe1–Fe1 pairs at 2.94 Å and all at 4.07 Å", "energy_meV_per_magnetic_atom": 157}, {"order": "spins opposed in half of the Fe1–Fe2 pairs at 2.51 Å, all of the Fe1–Fe1 pairs at 2.94 Å and all at 4.07 Å", "energy_meV_per_magnetic_atom": 205}, {"order": "spins opposed in all of the Fe1–Fe2 pairs at 2.51 Å, none of the Fe1–Fe1 pairs at 2.94 Å and none at 4.07 Å", "energy_meV_per_magnetic_atom": 419}]}, "structure": {"cell": {"a": 5.097, "c": 4.07}, "sites": [["Th", "1a", 0, 0, 0], ["Fe", "2c", "1/3", "2/3", 0], ["Fe", "3g", 0.5, 0, 0.5]], "relaxed_in": "r²SCAN", "starting_structure": "a measured one from the Crystallography Open Database"}, "ground_state": {"method": "r²SCAN", "program": "dft", "energy_above_hull_meV_per_atom": 17}, "notes_on_the_results": {"notes": ["By their coarse meshes of k-points, the list's energies can be several meV off.", "The polarisation is averaged over about 0.1 eV, and is negative since it favours the minority spin.", "The opposed moments on Th are too small to count in the order's name, and over 0.5 μB they would make it ferrimagnetic.", "This is the lowest state found from 11 collinear starts. The list's distances and energies, per Fe, are from rougher runs with fewer k-points, on the structure relaxed from parallel spins. With the two compared states relaxed and with the full k-points, the best other state lies 132 meV per Fe higher. The list leaves out further states, from +227 up."]}}